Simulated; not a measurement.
{"material": "amorphous Si₀.₆Zn₀.₄O₁.₆ on monolayer WSe₂", "family": "amorphous insulators on monolayer channels", "design": {"channel": "WSe2", "host": "Si", "guest": "Zn", "share": 0.4, "nitrogen": 0}, "what": "one periodic stack of amorphous Si₀.₆Zn₀.₄O₁.₆ and monolayer WSe₂, with two interfaces", "formula": "W12Zn22H8O92Se24Si33", "method": "A stack is periodic, with one perfect trigonal prismatic sheet of 12 formula units between the two faces of a film of the insulator. The film was melted and quenched alone by the learned potential PET-MAD, with every mass set to 25 u, and four hydrogens on each face, which extra anions balance (two H₂O in an oxide). Restraints kept it within 21 Å, the anions apart, and each hydrogen on an anion near its face. That potential, with D3's dispersion, laid the sheet on the film and set the stack's height. Then r²SCAN+rVV10 relaxed its atoms for up to about eight steps at Γ, and r²SCAN at one other k-point lined up the sheet and the film's middle by the potentials at their atoms. The insulator's edges are medians over 6 cells of the glass alone, which PET-MAD quenched and r²SCAN relaxed. They are from PBE0 with 1/ε∞ of exact exchange, in one snapshot of PET-MAD's zero-point and 300 K vibrations. The sheet is cut from the 2H crystal, as r²SCAN+rVV10 relaxes that. Its edges are the free sheet's in HSE06, each moved as spin–orbit coupling moves r²SCAN's. The code is our DFT code, but for the crystal, the spin–orbit shifts and the glass's ε∞, which are VASP's.", "check_against_measurements": {"summary": "This method failed its check, against 20 barriers for holes by photoemission on MoS₂ and WS₂ of one or more layers. A change of insulator was 1.31 eV off (root mean square), where 0.5 was allowed and predicting no change gives 1.28. The values were 1.0 eV off, and the worst, one each of TiO₂ and ZnO, 2.5 eV. Three changes of channel on silica were 0.95 eV off, against 0.57. Six conduction edges by internal photoemission were from 0.4 eV too low to 1.4 eV too high. These figures are from before hydrogen was tethered to the anions in the melt. The channel's gap, which the barrier for electrons subtracts, is unchecked, as are the density, the permittivity and the bonds.", "properties": {}}, "caveats": ["The barriers rest on the dipoles of the film's faces, which the potential and the assumed amount of hydrogen set, and the standard errors leave that out. The potential feels no long-range field, and nothing keeps a film unpolarised. So a stack's barriers are for the film's middle, between faces whose own can differ by 2 eV. An insulator that is grown on a sheet may meet it quite differently, and its screening of the sheet's gap isn't included.", "A stack has a gap if r²SCAN gives it over 0.3 eV at its one k-point. The others are averaged in, and the mean is unsound if they are the majority.", "By our own rule, a cell is partly crystallised if its cations' strongest Bragg peak is over half a perfect crystal's. Glassy ones have 0.15 to 0.4 of it, and some lie between.", "The hybrid's gaps of these glasses can miss those of real films by about 2 eV either way. Silica's is 9.9 eV against a measured 8.9 (Afanas'ev and Stesmans, 2000).", "The quick quench leaves defects in some films, such as molecules of water, or silicon with under four anions."], "against_photoemission": "This very pair wasn't compared. In the check's SiO₂ on multilayer WSe₂, the insulator's conduction edge over the channel's valence edge is 0.41 eV below one group's measured value. This design may miss by another amount.", "this_stack": {"electron_barrier_ev": 0.487, "hole_barrier_ev": 4.768, "r2scan_gap_at_one_k_point_ev": 1.671}, "mean_of_all_stacks": {"electron_barrier_ev": 1.11, "hole_barrier_ev": 4.145, "percent_with_a_gap": 93.75}, "partly_crystallised": false, "strongest_bragg_peak_of_the_cations": 0.192, "closest_pair_across_without_hydrogen": {"atoms": "Se–O", "angstrom": 2.87}, "hydrogens_on_no_anion": 0, "oxygens_with_two_or_more_hydrogens": 2, "silicons_with_under_four_anions": 0, "quench_ps": 15.0, "structure_from_learned_potential": {"lattice_angstrom": [[11.424, 0.0, 0.0], [-5.712, 9.894, 0.0], [0.0, 0.0, 27.563]], "sites_fractional": [["W", 0.1915, 0.6723, 0.0465], ["Se", 0.858, 0.3384, 0.9853], ["Se", 0.8596, 0.3402, 0.1055], ["W", 0.3587, 0.0043, 0.0462], ["Se", 0.0252, 0.6717, 0.9857], ["Se", 0.0241, 0.6717, 0.1064], ["W", 0.1903, 0.173, 0.0461], ["Se", 0.8574, 0.839, 0.986], ["Se", 0.8581, 0.8387, 0.1067], ["W", 0.3584, 0.5056, 0.0463], ["Se", 0.024, 0.1715, 0.9854], ["Se", 0.0245, 0.1733, 0.1065], ["W", 0.5259, 0.8391, 0.0462], ["Se", 0.1928, 0.5065, 0.9858], ["Se", 0.1912, 0.5054, 0.1064], ["W", 0.5245, 0.3381, 0.0461], ["Se", 0.1915, 0.0056, 0.9862], ["Se", 0.1909, 0.0049, 0.1053], ["W", 0.691, 0.672, 0.0464], ["Se", 0.3578, 0.3386, 0.9861], ["Se", 0.3578, 0.3383, 0.1065], ["W", 0.8584, 0.0061, 0.0464], ["Se", 0.5251, 0.673, 0.9863], ["Se", 0.5245, 0.6722, 0.1068], ["W", 0.6921, 0.1721, 0.0461], ["Se", 0.3587, 0.8381, 0.9862], ["Se", 0.3591, 0.8385, 0.1064], ["W", 0.8579, 0.5056, 0.0457], ["Se", 0.5248, 0.1709, 0.9858], ["Se", 0.5243, 0.1714, 0.1061], ["W", 0.0232, 0.8374, 0.046], ["Se", 0.6905, 0.5057, 0.9856], ["Se", 0.6914, 0.5046, 0.1064], ["W", 0.0251, 0.3389, 0.0456], ["Se", 0.6924, 0.0055, 0.9861], ["Se", 0.6915, 0.0063, 0.1068], ["Zn", 0.7185, 0.6956, 0.4913], ["O", 0.7097, 0.7064, 0.7356], ["Si", 0.8202, 0.9494, 0.3686], ["O", 0.9066, 0.4499, 0.4951], ["Zn", 0.9545, 0.218, 0.5356], ["Zn", 0.9796, 0.5564, 0.7444], ["Si", 0.0942, 0.6389, 0.5727], ["O", 0.2313, 0.7893, 0.3642], ["O", 0.5262, 0.8619, 0.9038], ["Si", 0.7252, 0.1903, 0.6812], ["O", 0.0413, 0.6594, 0.4282], ["Si", 0.8438, 0.3957, 0.5512], ["O", 0.9528, 0.5042, 0.5883], ["O", 0.5539, 0.3923, 0.4286], ["Zn", 0.9998, 0.1873, 0.634], ["Zn", 0.1008, 0.7197, 0.8601], ["Si", 0.587, 0.6271, 0.8512], ["O", 0.3646, 0.7498, 0.2915], ["Zn", 0.6384, 0.5286, 0.2775], ["O", 0.8188, 0.0925, 0.3681], ["O", 0.2747, 0.4077, 0.4631], ["O", 0.6191, 0.1632, 0.2878], ["O", 0.3499, 0.0076, 0.29], ["O", 0.0308, 0.8266, 0.8854], ["O", 0.668, 0.8278, 0.3717], ["O", 0.1442, 0.9532, 0.6563], ["Zn", 0.1945, 0.9921, 0.3191], ["O", 0.899, 0.3374, 0.3581], ["O", 0.5896, 0.365, 0.2479], ["O", 0.0485, 0.4334, 0.7519], ["O", 0.2283, 0.8477, 0.1939], ["O", 0.622, 0.882, 0.5709], ["Si", 0.9425, 0.9309, 0.5652], ["O", 0.8041, 0.6751, 0.2943], ["O", 0.2583, 0.5193, 0.6497], ["O", 0.503, 0.9837, 0.7984], ["O", 0.7848, 0.3465, 0.6732], ["Si", 0.3325, 0.3038, 0.5677], ["Zn", 0.0667, 0.8511, 0.7659], ["O", 0.8542, 0.8053, 0.5978], ["O", 0.3313, 0.7364, 0.7714], ["O", 0.903, 0.7638, 0.8], ["Si", 0.9624, 0.6117, 0.4792], ["O", 0.4856, 0.5085, 0.889], ["O", 0.9488, 0.0554, 0.8643], ["Si", 0.2214, 0.2583, 0.3686], ["O", 0.3526, 0.5352, 0.7382], ["O", 0.1919, 0.1559, 0.3234], ["Si", 0.8592, 0.438, 0.331], ["Zn", 0.6107, 0.9045, 0.508], ["O", 0.4291, 0.1627, 0.6921], ["O", 0.0217, 0.5574, 0.8231], ["O", 0.906, 0.9582, 0.417], ["O", 0.6129, 0.7821, 0.6673], ["O", 0.4851, 0.189, 0.3608], ["O", 0.2095, 0.5969, 0.5643], ["O", 0.8216, 0.6115, 0.4734], ["Zn", 0.1712, 0.4054, 0.7101], ["O", 0.3561, 0.0516, 0.6018], ["O", 0.092, 0.2132, 0.6937], ["Si", 0.4873, 0.0822, 0.3214], ["Si", 0.0679, 0.4462, 0.8118], ["O", 0.7991, 0.2393, 0.5557], ["Zn", 0.4327, 0.6417, 0.6809], ["O", 0.0764, 0.7358, 0.7114], ["O", 0.23, 0.1831, 0.4188], ["O", 0.5853, 0.0947, 0.646], ["O", 0.9564, 0.138, 0.7731], ["Si", 0.915, 0.0237, 0.4694], ["Zn", 0.295, 0.0848, 0.7373], ["O", 0.7228, 0.4197, 0.3577], ["Zn", 0.0735, 0.143, 0.2691], ["O", 0.6242, 0.6022, 0.5495], ["O", 0.1472, 0.1167, 0.2114], ["O", 0.3556, 0.4023, 0.3621], ["O", 0.1131, 0.0379, 0.75], ["O", 0.2594, 0.9306, 0.7781], ["O", 0.1358, 0.7417, 0.6167], ["Zn", 0.7265, 0.4688, 0.6829], ["O", 0.3268, 0.4424, 0.5697], ["Si", 0.7683, 0.6425, 0.7749], ["Zn", 0.1597, 0.9562, 0.2073], ["O", 0.6529, 0.5612, 0.815], ["O", 0.4782, 0.5431, 0.2904], ["Si", 0.6014, 0.3095, 0.393], ["Si", 0.6516, 0.0298, 0.7782], ["O", 0.0829, 0.2684, 0.3742], ["Si", 0.3459, 0.8676, 0.8021], ["O", 0.4922, 0.9613, 0.3522], ["Si", 0.0089, 0.0835, 0.73], ["Si", 0.0705, 0.7102, 0.3727], ["Zn", 0.6695, 0.7516, 0.6022], ["O", 0.7048, 0.2466, 0.1991], ["O", 0.484, 0.3423, 0.5796], ["O", 0.9644, 0.2122, 0.2872], ["O", 0.6676, 0.5365, 0.6345], ["O", 0.2935, 0.2265, 0.5157], ["O", 0.9857, 0.3052, 0.8413], ["O", 0.7139, 0.4222, 0.5501], ["Zn", 0.6838, 0.411, 0.4776], ["Zn", 0.4373, 0.4797, 0.4252], ["O", 0.8839, 0.8972, 0.5065], ["Zn", 0.7121, 0.057, 0.5975], ["Si", 0.5512, 0.7775, 0.413], ["O", 0.0551, 0.1619, 0.4838], ["Si", 0.9497, 0.2343, 0.3431], ["O", 0.6567, 0.9044, 0.7518], ["O", 0.8169, 0.1358, 0.6556], ["O", 0.2926, 0.8178, 0.8563], ["O", 0.0494, 0.8969, 0.2679], ["Si", 0.9128, 0.142, 0.8292], ["O", 0.567, 0.6714, 0.4478], ["Si", 0.7192, 0.842, 0.7141], ["O", 0.89, 0.9315, 0.3213], ["Zn", 0.7057, 0.1085, 0.4266], ["O", 0.7026, 0.7575, 0.8775], ["O", 0.8782, 0.9536, 0.7036], ["Si", 0.6804, 0.2963, 0.2516], ["O", 0.3343, 0.8987, 0.6753], ["O", 0.2289, 0.5046, 0.8226], ["O", 0.0232, 0.8193, 0.3557], ["O", 0.6653, 0.2497, 0.4329], ["Si", 0.9295, 0.8148, 0.3064], ["O", 0.0658, 0.6976, 0.5228], ["O", 0.8034, 0.5411, 0.745], ["Si", 0.4286, 0.0554, 0.6544], ["O", 0.4098, 0.7127, 0.3837], ["Zn", 0.8895, 0.8672, 0.8621], ["Si", 0.216, 0.4751, 0.5931], ["O", 0.8291, 0.403, 0.2745], ["O", 0.8082, 0.0751, 0.4794], ["Si", 0.3731, 0.8007, 0.346], ["O", 0.9299, 0.064, 0.5777], ["O", 0.2328, 0.1944, 0.6083], ["O", 0.6891, 0.1451, 0.7371], ["Si", 0.6258, 0.4825, 0.5808], ["O", 0.5697, 0.908, 0.444], ["Si", 0.3536, 0.6121, 0.7883], ["O", 0.9907, 0.5857, 0.3364], ["O", 0.0716, 0.3382, 0.5878], ["O", 0.7505, 0.0858, 0.8244], ["Si", 0.2081, 0.0405, 0.6062], ["O", 0.1, 0.9671, 0.5628], ["Si", 0.1694, 0.8239, 0.6669], ["Si", 0.2204, 0.252, 0.4695], ["O", 0.4913, 0.6655, 0.8182], ["Zn", 0.3065, 0.8272, 0.2464], ["H", 0.4204, 0.4831, 0.3191], ["H", 0.767, 0.2131, 0.1997], ["H", 0.4724, 0.6247, 0.2906], ["H", 0.2118, 0.195, 0.1935], ["H", 0.1003, 0.8996, 0.9042], ["H", 0.4482, 0.8407, 0.8836], ["H", 0.3912, 0.4697, 0.8814], ["H", 0.5899, 0.8465, 0.8857]]}, "structure_after_r2scan": {"lattice_angstrom": [[11.424, 0.0, 0.0], [-5.712, 9.894, 0.0], [0.0, 0.0, 27.563]], "sites_fractional": [["W", 0.2211, 0.6741, 0.0417], ["Se", 0.8871, 0.3388, 0.9804], ["Se", 0.8887, 0.3425, 0.1013], ["W", 0.3877, 0.0064, 0.042], ["Se", 0.056, 0.6739, 0.9794], ["Se", 0.0527, 0.6724, 0.1013], ["W", 0.2205, 0.1741, 0.042], ["Se", 0.8859, 0.841, 0.9812], ["Se", 0.8883, 0.8393, 0.1023], ["W", 0.3876, 0.5068, 0.0424], ["Se", 0.054, 0.1736, 0.9812], ["Se", 0.0545, 0.1757, 0.1024], ["W", 0.5547, 0.8413, 0.0427], ["Se", 0.2224, 0.5075, 0.981], ["Se", 0.2206, 0.5077, 0.1025], ["W", 0.554, 0.3395, 0.0416], ["Se", 0.2219, 0.0082, 0.9812], ["Se", 0.2194, 0.0059, 0.1017], ["W", 0.7202, 0.6731, 0.0418], ["Se", 0.3866, 0.3396, 0.9818], ["Se", 0.3883, 0.3399, 0.1027], ["W", 0.888, 0.0077, 0.0425], ["Se", 0.553, 0.6748, 0.9823], ["Se", 0.5545, 0.6735, 0.103], ["W", 0.7211, 0.1736, 0.0419], ["Se", 0.3888, 0.8406, 0.982], ["Se", 0.3866, 0.8398, 0.103], ["W", 0.8872, 0.5071, 0.0403], ["Se", 0.5542, 0.1724, 0.981], ["Se", 0.5537, 0.1732, 0.1023], ["W", 0.0537, 0.8394, 0.0408], ["Se", 0.7188, 0.5069, 0.9804], ["Se", 0.7217, 0.5062, 0.1019], ["W", 0.0548, 0.3414, 0.0414], ["Se", 0.7219, 0.0066, 0.9819], ["Se", 0.7216, 0.0084, 0.1033], ["Zn", 0.7137, 0.6931, 0.4915], ["O", 0.6899, 0.6999, 0.7325], ["Si", 0.8234, 0.9513, 0.3673], ["O", 0.897, 0.4466, 0.4994], ["Zn", 0.9405, 0.2146, 0.5379], ["Zn", 0.9797, 0.5752, 0.7528], ["Si", 0.0755, 0.6334, 0.5792], ["O", 0.2335, 0.8015, 0.3695], ["O", 0.5518, 0.8945, 0.8965], ["Si", 0.7063, 0.185, 0.6812], ["O", 0.0471, 0.6557, 0.4347], ["Si", 0.8279, 0.3896, 0.5546], ["O", 0.9338, 0.4968, 0.5927], ["O", 0.552, 0.392, 0.4277], ["Zn", 0.9835, 0.1816, 0.6364], ["Zn", 0.1028, 0.7148, 0.871], ["Si", 0.5689, 0.6182, 0.8505], ["O", 0.351, 0.7497, 0.2938], ["Zn", 0.649, 0.5312, 0.2808], ["O", 0.8176, 0.0921, 0.3668], ["O", 0.2746, 0.4077, 0.4611], ["O", 0.6446, 0.1721, 0.2906], ["O", 0.3752, 0.0214, 0.2838], ["O", 0.0433, 0.8487, 0.8707], ["O", 0.672, 0.8268, 0.3682], ["O", 0.1259, 0.953, 0.6568], ["Zn", 0.229, 0.031, 0.3049], ["O", 0.8965, 0.3379, 0.3611], ["O", 0.596, 0.3637, 0.2547], ["O", 0.0386, 0.4392, 0.7548], ["O", 0.2097, 0.8304, 0.1932], ["O", 0.6135, 0.8805, 0.569], ["Si", 0.9331, 0.929, 0.5653], ["O", 0.8107, 0.6812, 0.2968], ["O", 0.2501, 0.5103, 0.6517], ["O", 0.4926, 0.9832, 0.7982], ["O", 0.7549, 0.3366, 0.6687], ["Si", 0.3224, 0.3033, 0.5678], ["Zn", 0.0607, 0.866, 0.7868], ["O", 0.8432, 0.8011, 0.5966], ["O", 0.3155, 0.7359, 0.7739], ["O", 0.8756, 0.7693, 0.7993], ["Si", 0.9576, 0.6091, 0.4834], ["O", 0.461, 0.4935, 0.8844], ["O", 0.9332, 0.0513, 0.8654], ["Si", 0.2194, 0.2605, 0.3669], ["O", 0.3405, 0.5362, 0.7403], ["O", 0.1878, 0.1638, 0.3194], ["Si", 0.8679, 0.4469, 0.334], ["Zn", 0.6218, 0.9153, 0.5062], ["O", 0.4137, 0.1599, 0.6938], ["O", 0.0155, 0.5601, 0.8282], ["O", 0.9025, 0.9616, 0.4175], ["O", 0.6008, 0.7849, 0.6667], ["O", 0.4934, 0.1956, 0.3576], ["O", 0.1919, 0.5936, 0.57], ["O", 0.8182, 0.6105, 0.474], ["Zn", 0.1572, 0.4031, 0.7132], ["O", 0.3416, 0.0468, 0.6037], ["O", 0.0802, 0.2107, 0.6952], ["Si", 0.5037, 0.0899, 0.3194], ["Si", 0.0584, 0.4467, 0.8147], ["O", 0.7816, 0.2327, 0.5577], ["Zn", 0.424, 0.6384, 0.683], ["O", 0.0631, 0.7465, 0.7192], ["O", 0.2291, 0.1842, 0.4168], ["O", 0.5646, 0.0805, 0.6481], ["O", 0.9479, 0.1382, 0.7745], ["Si", 0.9159, 0.0281, 0.4697], ["Zn", 0.2865, 0.079, 0.7416], ["O", 0.7304, 0.4298, 0.3595], ["Zn", 0.0391, 0.1177, 0.2705], ["O", 0.6135, 0.5999, 0.5488], ["O", 0.0691, 0.0516, 0.2118], ["O", 0.3545, 0.4041, 0.3609], ["O", 0.1049, 0.0382, 0.7533], ["O", 0.2513, 0.9348, 0.7864], ["O", 0.1113, 0.7322, 0.6241], ["Zn", 0.7233, 0.4751, 0.6841], ["O", 0.3077, 0.4371, 0.5679], ["Si", 0.7509, 0.6418, 0.7735], ["Zn", 0.1202, 0.9185, 0.2051], ["O", 0.6315, 0.555, 0.8119], ["O", 0.4887, 0.5502, 0.291], ["Si", 0.6048, 0.3139, 0.3921], ["Si", 0.6416, 0.0306, 0.7787], ["O", 0.0801, 0.268, 0.3738], ["Si", 0.338, 0.8671, 0.8068], ["O", 0.4954, 0.9654, 0.3518], ["Si", 0.9999, 0.081, 0.732], ["Si", 0.0726, 0.7134, 0.3796], ["Zn", 0.6597, 0.7507, 0.6027], ["O", 0.7186, 0.263, 0.2003], ["O", 0.4722, 0.3465, 0.5845], ["O", 0.9577, 0.2172, 0.2869], ["O", 0.6663, 0.543, 0.6344], ["O", 0.2974, 0.231, 0.5148], ["O", 0.9774, 0.3046, 0.8431], ["O", 0.6988, 0.4175, 0.5506], ["Zn", 0.68, 0.4098, 0.4776], ["Zn", 0.4373, 0.482, 0.4236], ["O", 0.8754, 0.8986, 0.5065], ["Zn", 0.6902, 0.0486, 0.5997], ["Si", 0.5571, 0.7809, 0.4105], ["O", 0.0583, 0.1605, 0.4844], ["Si", 0.9469, 0.2369, 0.3432], ["O", 0.6475, 0.9053, 0.7522], ["O", 0.8003, 0.1321, 0.656], ["O", 0.2921, 0.8133, 0.8612], ["O", 0.0694, 0.8785, 0.2782], ["Si", 0.9021, 0.142, 0.8303], ["O", 0.5694, 0.6728, 0.4453], ["Si", 0.7079, 0.8422, 0.7139], ["O", 0.9056, 0.939, 0.322], ["Zn", 0.7101, 0.1143, 0.4248], ["O", 0.6865, 0.7406, 0.8798], ["O", 0.8683, 0.9524, 0.7048], ["Si", 0.6963, 0.305, 0.254], ["O", 0.3132, 0.8966, 0.6791], ["O", 0.2197, 0.5045, 0.8249], ["O", 0.0013, 0.8031, 0.3679], ["O", 0.6658, 0.2517, 0.4322], ["Si", 0.9406, 0.8119, 0.3141], ["O", 0.0506, 0.6945, 0.5291], ["O", 0.7952, 0.5434, 0.7464], ["Si", 0.4106, 0.0501, 0.657], ["O", 0.4128, 0.7197, 0.3838], ["Zn", 0.8692, 0.8627, 0.8643], ["Si", 0.2014, 0.4695, 0.5955], ["O", 0.8433, 0.4175, 0.277], ["O", 0.8141, 0.087, 0.4802], ["Si", 0.3697, 0.8065, 0.3477], ["O", 0.9218, 0.0618, 0.5789], ["O", 0.2196, 0.1917, 0.6071], ["O", 0.6778, 0.1463, 0.7377], ["Si", 0.6165, 0.4834, 0.5818], ["O", 0.5858, 0.9151, 0.4415], ["Si", 0.342, 0.614, 0.7903], ["O", 0.0034, 0.5896, 0.3417], ["O", 0.0554, 0.3336, 0.5904], ["O", 0.742, 0.091, 0.824], ["Si", 0.1947, 0.0377, 0.607], ["O", 0.0902, 0.9639, 0.5626], ["Si", 0.1476, 0.824, 0.6724], ["Si", 0.2213, 0.2521, 0.4683], ["O", 0.4817, 0.6714, 0.8193], ["Zn", 0.2888, 0.814, 0.2459], ["H", 0.4253, 0.4886, 0.3178], ["H", 0.7866, 0.2374, 0.1971], ["H", 0.4849, 0.6329, 0.291], ["H", 0.0703, 0.0999, 0.1826], ["H", 0.1125, 0.9274, 0.8875], ["H", 0.4589, 0.8408, 0.8855], ["H", 0.3676, 0.4685, 0.8808], ["H", 0.5985, 0.8459, 0.8879]]}, "definitions": "The barrier for holes is the channel's valence edge less the insulator's, and that for electrons is the insulator's conduction edge less the channel's. By our own rule, the glass's valence edge passes over one filled level for every 20 anions, which in oxides usually puts it 0.2 to 0.7 eV under the highest, and with nitrogen can put it further. Its conduction edge passes over up to as many empty levels that are spread over fewer than ten atoms.", "run_times": ["r²SCAN and HSE06 on the channel in our DFT code, 2 runs (3 to 12 atoms): 24 to 45 s each on 16 vCPUs (AMD EPYC, Intel Xeon).", "melt, quench and vibrations of the glass with PET-MAD, 6 runs (122 atoms): 2,697 to 2,878 s each on 4 vCPUs (AMD EPYC).", "r²SCAN relaxation of the glass in our DFT code, 6 runs (122 atoms): 126 to 571 s each on 16 vCPUs (AMD EPYC).", "levels of the glass in our DFT code, once with HSE06 and twice with dielectric-dependent PBE0, 6 runs (122 atoms): 327 to 567 s each on 16 vCPUs (AMD EPYC, Intel Xeon).", "melt and quench of the film with PET-MAD, 16 runs (155 atoms): 1,751 to 3,048 s each on 4 vCPUs (AMD EPYC).", "relaxation of the sheet on the film with PET-MAD and D3, 16 runs (191 atoms): 225 to 1,065 s each on 4 vCPUs (AMD EPYC).", "r²SCAN+rVV10 relaxation of the stack in our DFT code, 16 runs (191 atoms): 89 to 260 s each on 16 vCPUs (AMD EPYC, Intel Xeon)."]}